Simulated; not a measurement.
{"conductor": "Cu (fcc)", "grain_boundary": "asymmetric 40.5° boundary (5 -14 3)/(-5 -13 6) (Σ23)", "series": ["Asymmetric high-angle grain boundaries in Cu (fcc)", "The asymmetric 40.5° boundary (5 -14 3)/(-5 -13 6) (Σ23) in cubic conductors"], "method_of_the_energies": "Plane-wave PAW DFT in our DFT code, at 0 K, without vibrations or spin–orbit coupling. The periodic cell has 253 atoms, and two boundaries about 15 Å apart, which an inversion makes alike. r²SCAN relaxed its atoms (to 0.015 eV/Å, on a coarser mesh, and without the program's test for saddles) and its third vector. The energies are single points on a mesh of 100 k-points in the whole zone, in 2 layers along the normal, with a Gaussian smearing of 0.15 eV extrapolated to none, and with the search for lower electronic states on. Those in PBEsol and RPBE are on r²SCAN's structures, scaled evenly to each method's own bulk volume. The plane waves fade out smoothly around 450 eV in r²SCAN, 450 eV in PBEsol and 450 eV in RPBE. The boundary's energy is the excess over the perfect crystal, on the same k-points in the plane, so that much of their error cancels.", "method_of_the_resistance": "Landauer transmission at zero bias between two semi-infinite perfect crystals, from plane-wave PAW DFT in our DFT code, in r²SCAN, PBEsol and LAK (the meta-GGA of Lebeda, Aschebrock and Kümmel), all on one structure. The junction's potential comes from a slab of 381 atoms, with about 15 Å or more of each crystal, k-points that span 38 Å or more, a Gaussian smearing of 0.1 eV and no search for lower electronic states. Each crystal's potential comes from a bulk run of its own. The plane waves fade out smoothly around 450 eV in r²SCAN, 360 eV in PBEsol and 570 eV in LAK. The conductance per area, G, is averaged over the electrons' energies at 300 K, with the atoms at rest, and is summed over 52 inequivalent k-points in r²SCAN, on a fixed mesh of 10×10. With G₁ and G₂ the perfect crystals' ballistic conductances, the specific resistance is 1/G − (1/G₁ + 1/G₂)/2, a formula that takes the arriving electrons' directions to be randomised. 1 fΩ m² is 10⁻¹⁵ Ω m². The junction is one boundary of the periodic cell, cut midway to the next on each side, and not relaxed again. The program's second, refined self-consistent run was left out.", "structure_found_by": "Learned potentials only proposed the structures. 2 independent searches, and one more from their best, made 2,453 trials on the learned NEP89 and PET-MAD-XS, many with annealing, that varied the grains' slide and the boundary's number of atoms. The learned PET-MAD ranked the best. r²SCAN relaxed 5 candidates, and this is the lowest that ended soundly, as the relaxation's mesh ranked them. No larger repeat was tried, and the search kept the boundary to a layer about 10 Å thick.", "tests": "These tests began from our usual meshes, which have a single layer of k-points along the normal. We tested one randomly drawn high-angle boundary in each of nine conductors, in r²SCAN. Grains about 1.7 times as thick changed the energy by at most 3%. Outside MoSi2, they changed the resistance by 4% in Cu and by under 2% in the rest. In six, 18 Å of each crystal in place of 11, and a finer sum over k-points, each changed the resistance by under 1%. MoSi2's changed by 7% with a longer slab and by 2% with a finer sum. Searches twice as long, from other seeds, changed the energy by at most 1.9% for eight boundaries in elemental metals and eight in compounds, but two of their resistances by 5 and 9%. For one boundary each in CoAl, RhAl, IrAl, NiSi and NiSi2, 22 Å of each crystal in place of 15 changed the resistance by at most 0.4%, though a crystal's potential had strayed by up to 0.5 eV. On 15 ordered grain boundaries in 11 conductors, 25 Å of each crystal in the slab changed the resistance by at most 0.5%. As a second code, SIESTA with TBtrans repeated 21 of our smaller general boundaries and faults in PBEsol, on the same structures and by the same formula. Of those, 9 had guests, and all were drawn at random. Our DFT code's whole resistance differed from SIESTA's by a median 0.9%, and by at most 19%.", "lab_check": "This method missed its lab check. As a share of what measured polycrystals show for each boundary crossed, which is itself uncertain by up to twofold, the median resistance of three to five clean general boundaries was about 110% in Al, 30% in Cu and 30% in Ni. Against less certain measurements it was about 110% in Ag, 50% in Au and 90% in Mo. In Zn the search gave too few boundaries to compare. Earlier studies by this method missed too, as real boundaries in bulk metals resisted more than the calculated ones. These energies haven't been compared with measurements.", "geometry": {"chosen": "At random, from the boundaries with unlike planes on the two sides that fit a small periodic cell, are turned by over 15° and lie over 10° from a symmetric one, leaving out those near Σ3 to Σ11. It stands for a general boundary, but isn't a draw from a real film's.", "lower grain": {"plane": "(5 -14 3)", "along_x": "[-5 -2 -1]"}, "upper grain": {"plane": "(-5 -13 6)", "along_x": "[-5 1 -2]"}, "disorientation_deg": 40.5, "that_smallest_equivalent_rotation's_axis_from_the_boundary's_normal_deg": 90, "sigma": 23, "largest_strain_of_either_grain_in_the_plane_percent": 0.0, "r²SCAN_lattice_constants_A": [3.576, 3.576, 3.576]}, "energy_J_m2": {"r²SCAN": 1.05, "PBEsol": 1.11, "RPBE": 0.86}, "resistance": {"r²SCAN": {"specific_resistance_fOhm_m2": 0.198, "conductance_per_fOhm_m2": 0.9263, "perfect_crystal's_ballistic_conductance_per_fOhm_m2": 1.13, "percent_of_channels_reflected": 18.3, "percent_that_must_reflect_for_want_of_a_channel_at_the_same_wavevector_of_this_cell": 3.0, "change_in_the_resistance_on_every_other_k_point_percent": -3.1}, "PBEsol": {"specific_resistance_fOhm_m2": 0.197, "conductance_per_fOhm_m2": 0.929, "perfect_crystal's_ballistic_conductance_per_fOhm_m2": {"lower grain": 1.14, "upper grain": 1.13}, "percent_of_channels_reflected": {"lower grain": 18.5, "upper grain": 18.1}, "percent_that_must_reflect_for_want_of_a_channel_at_the_same_wavevector_of_this_cell": {"lower grain": 3.0, "upper grain": 3.0}, "change_in_the_resistance_on_every_other_k_point_percent": -2.4}, "LAK": {"specific_resistance_fOhm_m2": 0.201, "conductance_per_fOhm_m2": 0.921, "perfect_crystal's_ballistic_conductance_per_fOhm_m2": 1.13, "percent_of_channels_reflected": 18.5, "percent_that_must_reflect_for_want_of_a_channel_at_the_same_wavevector_of_this_cell": 3.0, "change_in_the_resistance_on_every_other_k_point_percent": -2.6}}, "its_range_across_methods_as_percent_of_their_mean": 2.1, "resistivity_that_one_such_boundary_across_a_line_every_10_nm_would_add_uOhm_cm": {"r²SCAN": 1.98, "PBEsol": 1.97, "LAK": 2.01}, "resistance_over_that_of_a_wall_that_scatters_every_electron_at_random": {"r²SCAN": 0.22, "PBEsol": 0.22, "LAK": 0.23}, "another_form_of_this_boundary": {"about": "In r²SCAN, the next form, as the relaxation's mesh ranked them.", "energy_J_m2": 1.07, "specific_resistance_fOhm_m2": 0.197}, "the_boundary": {"about": "In r²SCAN, against the perfect crystal with as many atoms. An atom is disturbed if its dozen or so nearest neighbours lie, as a root mean square, over 0.25 Å from their places on either side.", "repeat's_area_A2": 97.0, "excess_volume_A3_per_A2": 0.28, "disturbed_atoms_per_nm2": 40.2, "thickness_of_their_layer_A": 4.7, "change_in_pairs_within_3.05_A_per_nm2": {"Cu–Cu": -19.6}, "shortest_distances_A": {"Cu–Cu": {"here": 2.27, "in_the_bulk": 2.53}}, "roomiest_hole's_distance_to_its_atoms_A": {"here": 1.99, "in_the_bulk": 1.79}}, "structure": {"repeat_in_the_plane_A": [[9.7923, 0.0, 0.0], [-3.2641, 9.9005, 0.0]], "lower_crystal": {"fills_the_heights_below_A": -0.059, "vectors_A": [[9.7923, 0.0, 0.0], [-3.2641, 9.9005, 0.0], [4.2433, 1.0761, 0.1179]], "atoms_A": [["Cu", 3.264, 4.95, 0.0]]}, "atoms_between_A": [["Cu", 3.264, 4.95, 0.0], ["Cu", 7.508, 6.028, 0.119], ["Cu", 1.962, 7.104, 0.236], ["Cu", 6.204, 8.179, 0.36], ["Cu", 0.654, 9.257, 0.464], ["Cu", 8.158, 0.43, 0.592], ["Cu", 2.609, 1.503, 0.707], ["Cu", 6.85, 2.583, 0.822], ["Cu", 1.304, 3.656, 0.944], ["Cu", 5.548, 4.736, 1.059], ["Cu", 0.005, 5.809, 1.183], ["Cu", 4.245, 6.894, 1.292], ["Cu", -1.304, 7.966, 1.413], ["Cu", 2.938, 9.043, 1.537], ["Cu", 0.647, 0.219, 1.646], ["Cu", 4.891, 1.286, 1.776], ["Cu", -0.661, 2.367, 1.884], ["Cu", 3.59, 3.429, 2.01], ["Cu", 7.834, 4.522, 2.116], ["Cu", 2.29, 5.591, 2.238], ["Cu", 6.529, 6.679, 2.366], ["Cu", 0.986, 7.761, 2.469], ["Cu", 5.219, 8.831, 2.604], ["Cu", 2.937, 0.004, 2.705], ["Cu", 7.174, 1.075, 2.835], ["Cu", 1.622, 2.143, 2.947], ["Cu", 5.869, 3.218, 3.056], ["Cu", 0.327, 4.289, 3.192], ["Cu", 4.571, 5.382, 3.281], ["Cu", -0.969, 6.465, 3.409], ["Cu", 3.273, 7.546, 3.534], ["Cu", -2.289, 8.631, 3.645], ["Cu", 1.963, 9.696, 3.795], ["Cu", 9.448, 0.876, 3.894], ["Cu", 3.912, 1.902, 4.048], ["Cu", 8.149, 3.015, 4.126], ["Cu", 2.609, 4.044, 4.233], ["Cu", 6.854, 5.154, 4.345], ["Cu", 1.319, 6.246, 4.445], ["Cu", 5.538, 7.335, 4.617], ["Cu", 0.014, 8.435, 4.704], ["Cu", 4.25, 9.491, 4.873], ["Cu", 1.947, 0.674, 4.952], ["Cu", 6.211, 1.736, 5.073], ["Cu", 0.637, 2.76, 5.237], ["Cu", 4.887, 3.851, 5.267], ["Cu", -0.665, 4.934, 5.397], ["Cu", 3.607, 5.987, 5.487], ["Cu", -1.953, 7.13, 5.604], ["Cu", 2.314, 8.197, 5.772], ["Cu", 6.507, 9.295, 5.874], ["Cu", 4.261, 0.419, 6.166], ["Cu", 8.505, 1.608, 6.178], ["Cu", 2.914, 2.506, 6.327], ["Cu", 1.575, 4.671, 6.386], ["Cu", 7.21, 3.687, 6.445], ["Cu", 5.875, 5.742, 6.528], ["Cu", 0.373, 6.896, 6.624], ["Cu", -1.051, 9.142, 6.874], ["Cu", 4.491, 7.93, 6.948], ["Cu", 6.577, 0.301, 7.084], ["Cu", 5.277, 2.47, 7.248], ["Cu", 1.017, 1.366, 7.433], ["Cu", 3.887, 4.362, 7.535], ["Cu", -1.581, 5.693, 7.56], ["Cu", 2.557, 6.445, 7.587], ["Cu", -0.367, 3.566, 7.592], ["Cu", 6.787, 7.636, 7.799], ["Cu", 8.797, 0.06, 7.981], ["Cu", 1.663, 8.712, 8.134], ["Cu", 1.835, 3.538, 8.486], ["Cu", 7.63, 2.257, 8.609], ["Cu", -0.574, 7.713, 8.623], ["Cu", 4.898, 6.092, 8.672], ["Cu", 3.14, 0.415, 8.882], ["Cu", 5.458, 1.138, 9.095], ["Cu", 0.665, 5.709, 9.263], ["Cu", -2.321, 9.302, 9.336], ["Cu", 5.807, 3.813, 9.473], ["Cu", 5.177, 8.217, 9.575], ["Cu", 8.117, 4.719, 9.671], ["Cu", 2.886, 7.113, 9.728], ["Cu", 3.642, 2.694, 9.817], ["Cu", 1.292, 1.702, 10.009], ["Cu", 8.773, 0.643, 10.284], ["Cu", 3.228, 9.392, 10.398], ["Cu", 0.885, 8.295, 10.467], ["Cu", -1.417, 7.143, 10.671], ["Cu", 6.18, 6.116, 10.684], ["Cu", 3.884, 5.054, 10.684], ["Cu", 1.634, 4.016, 10.855], ["Cu", -0.649, 2.947, 10.907], ["Cu", 6.809, 1.923, 11.023], ["Cu", 4.499, 0.762, 11.253], ["Cu", -1.005, 9.605, 11.358], ["Cu", 6.51, 8.526, 11.575], ["Cu", 4.224, 7.411, 11.716], ["Cu", 1.877, 6.335, 11.748], ["Cu", -0.349, 5.272, 11.781], ["Cu", 7.153, 4.221, 11.895], ["Cu", 4.885, 3.168, 11.968], ["Cu", 2.607, 2.091, 12.129], ["Cu", 0.334, 1.017, 12.296], ["Cu", 4.538, 9.82, 12.447], ["Cu", 2.23, 8.71, 12.569], ["Cu", -0.06, 7.647, 12.708], ["Cu", 7.452, 6.558, 12.852], ["Cu", 5.187, 5.483, 12.915], ["Cu", 2.922, 4.444, 12.986], ["Cu", 0.638, 3.377, 13.081], ["Cu", 8.146, 2.299, 13.165], ["Cu", 5.854, 1.222, 13.306], ["Cu", 3.562, 0.132, 13.481], ["Cu", -1.98, 8.958, 13.633], ["Cu", 5.512, 7.862, 13.784], ["Cu", 3.209, 6.777, 13.89], ["Cu", 0.926, 5.718, 13.977], ["Cu", -1.334, 4.647, 14.063], ["Cu", 6.189, 3.577, 14.151], ["Cu", 3.916, 2.519, 14.249], ["Cu", 1.631, 1.443, 14.384], ["Cu", 9.119, 0.353, 14.516], ["Cu", 3.553, 9.165, 14.654], ["Cu", 1.262, 8.081, 14.812], ["Cu", -1.023, 7.007, 14.959], ["Cu", 6.488, 5.925, 15.07], ["Cu", 4.213, 4.856, 15.153]], "upper_crystal": {"fills_the_heights_above_A": 15.19, "vectors_A": [[9.7923, 0.0, 0.0], [-3.2641, 9.9005, 0.0], [-2.2849, -1.0761, 0.1179]], "atoms_A": [["Cu", 4.217, 4.866, 15.131]]}}, "run_times": ["r²SCAN relaxation of the bulk, in our DFT code (1 atoms): 6 s on 16 vCPUs (AMD EPYC).", "search for the boundary's low forms, on the learned potentials NEP89, PET-MAD-XS and PET-MAD, 3 runs: 2,152 to 2,264 s each on 32 vCPUs (AMD EPYC, Intel Xeon).", "r²SCAN relaxation of a form of the boundary, in our DFT code, 5 runs (253 to 266 atoms): 39 to 52 s each on one H100.", "r²SCAN single points of the grains' perfect crystals, in our DFT code, 2 runs (1 atoms): 8 to 27 s each on one H100.", "r²SCAN single point of the bicrystal, in our DFT code, 2 runs (253 to 257 atoms): 151 to 263 s each on one H100.", "PBEsol relaxation of the bulk, in our DFT code (1 atoms): 6 s on 16 vCPUs (AMD EPYC).", "PBEsol single point of the bicrystal, in our DFT code (253 atoms): 97 s on one H100.", "PBEsol single points of the grains' perfect crystals, in our DFT code (1 atoms): 18 s on one H100.", "RPBE relaxation of the bulk, in our DFT code (1 atoms): 6 s on 16 vCPUs (AMD EPYC).", "RPBE single point of the bicrystal, in our DFT code (253 atoms): 119 s on one H100.", "RPBE single points of the grains' perfect crystals, in our DFT code (1 atoms): 19 s on one H100.", "r²SCAN transmission in our DFT code, 2 runs (381 to 383 atoms): 196 to 206 s each on one H100.", "PBEsol transmission in our DFT code (381 atoms): 176 s on one H100.", "LAK transmission in our DFT code (381 atoms): 332 s on one H100."]}